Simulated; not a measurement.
{"formula": "Ca3Ge2P4", "space_group": "P2_1/c", "property": "point defect", "of": {"defect": "N on P's site", "site": ["P", "4e", 0.0367, 0.6852, 0.224]}, "method": {"name": "r²SCAN supercell at one k-point, searched from several starting structures in PBEsol, corrected for its size, and set against HSE06's band edges", "program": "VASP 6.6.1, with our DFT code for the band edges and the permittivity, and pydefect 0.10.1 for the correction"}, "notes": ["N₂ is taken as no richer than at 1000 K and 1 bar, and all else is at 0 K.", "An electron that might trap itself beside it wasn't sought. Only the nearest neighbours are listed, so longer bonds may be left out."], "structure": {"cell": {"a": 7.127, "b": 17.474, "c": 7.056, "beta": 111.73}, "sites": [["Ca", "4e", 0.2157, 0.1831, 0.0117], ["Ca", "4e", 0.2571, 0.0607, 0.5115], ["Ca", "4e", 0.2622, 0.5596, 0.5043], ["Ge", "4e", 0.2092, 0.6259, 0.0303], ["Ge", "4e", 0.3187, 0.742, 0.9158], ["P", "4e", 0.0049, 0.5592, 0.7502], ["P", "4e", 0.0367, 0.6852, 0.224], ["P", "4e", 0.4905, 0.1974, 0.7731], ["P", "4e", 0.4998, 0.5661, 0.2448]], "relaxed_in": "r²SCAN", "starting_structure": "a measured one from the Crystallography Open Database"}, "values": {"host_band_gap_eV": 1.38, "stable_charges": [0], "transition_levels": [], "formation_energy_with_fermi_level_at_valence_band_top_eV": {"+2": 2.37, "0": 1.45, "-1": 3.26, "-2": 4.53}, "formation_energy_with_fermi_level_in_mid_gap_eV": 1.45, "growth_for_these_energies": {"favours_the_defect": "most", "chemical_potentials_from_elements_at_0_K_eV": {"N": -1.2, "P": -0.76}, "in_equilibrium_with": ["elemental Ge", "solid Ca₄GeP₄ (structure by analogy)", "solid Ca₂PN₃ from the Materials Project"]}}, "ground_state": {"method": "r²SCAN", "program": "our DFT code", "energy_above_hull_meV_per_atom": 0, "magnetic_order": "none"}, "notes_on_the_results": {"notes": ["Charges from +2 to −2 were calculated, in a supercell of 108 atoms whose images lie 11.7 Å apart. There, at one mean-value k-point, away from Γ, VASP relaxed 20 defect structures with PBEsol, and then, with r²SCAN, the best at each charge that the defect held. A relaxation stops, often at its first step in the second functional, once it is predicted to gain under 4 meV more in the first or 8 meV in the second, and that gain is counted. One that runs out of steps may have up to 50 meV left. The size correction (after Kumagai and Oba) uses a static permittivity of 15.0 to 16.5 by axis. Of three sites it is on the one that is lowest at a charge of 0, by 0.03 and 0.13 eV in PBEsol. Its other charges were started only there, and on another site its levels may differ. Of the four sites that P has, only three were calculated.", "Aligned by the mean electrostatic potential, HSE06's valence-band top lies 0.22 eV below r²SCAN's, and its conduction-band bottom 0.15 eV above r²SCAN's, whose gap is 1.00 eV with the supercell's settings. Unless it is said below, a deep level stays put while those edges move, so its depth changes by that edge's shift.", "The defect is neutral at every Fermi level, with no level in the gap. No positive state was found to be stable in the gap (though the crossing (+2/0) lies only 0.46 eV inside the valence band). No negative state was found to be stable in the gap (though the crossing (0/−2) lies only 0.17 eV inside the conduction band).", "At a charge of 0, it has 2 Ge at 1.92 to 1.97 Å, where P had 2 Ge at 2.34 to 2.39 Å, and lies 0.4 Å off the site.", "At a charge of −2 it or the atoms near it can rearrange, but the best such structure that was found misses being stable by 0.33 eV where it comes nearest: it has 1 Ge at 1.90 Å, where P had 2 Ge at 2.34 to 2.39 Å (of which 1 Ge is now 2.96 Å away), and lies 0.8 Å off the site.", "The remaining notes are on the crystal's structure and ground state.", "At its size, the gap in r²SCAN is typically 20 to 40% too narrow, by our tests, and can be under half the real one."], "on_the_method": {"known_error": "This sort of defect wasn't checked systematically, but donors' levels deeper than 0.1 eV were 0.4 eV from measured ones on average, and anion vacancies' 0.6 eV; formation energies were 0.5 eV off for Schottky and Frenkel pairs, nearly all in halides, and a like calculation of neutral oxygen vacancies was 0.8 eV off."}}, "run_times": {"this_property": ["Our DFT code, r²SCAN single point (36 atoms, 12 k-points): 24 s on 4 vCPUs (AMD EPYC).", "Our DFT code, HSE06 single point (36 atoms, 12 k-points): 3.9 min on 32 vCPUs (AMD EPYC).", "Our DFT code, r²SCAN single point with band energies (36 atoms, 24 k-points, bands at 4 k-points): 21 s on 16 vCPUs (AMD EPYC).", "Our DFT code, r²SCAN DFPT Γ-point phonons, permittivity and Born charges with their ground state (36 atoms, 30 k-points, further k-points of its own for the field's response): 10 min on 16 vCPUs (AMD EPYC).", "pydefect, finite-size charge corrections, 22 runs: 2 to 4 s each on 4 vCPUs, summing to 58 s.", "Its runs, timed or not, include those on the perfect crystal, and any on an element, but not those behind its hull of competing phases."]}}